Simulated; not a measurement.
{"step": "Zr–O + H₂ → Zr–H + H–O", "site": "one of the stack's own Zr–O bonds", "place": "0.6 Å into the orthorhombic Hf₀.₅Zr₀.₅O₂ from interface 1, orthorhombic Hf₀.₅Zr₀.₅O₂(100) under amorphous SiO₂", "stack": "orthorhombic Hf₀.₅Zr₀.₅O₂(100) on amorphous SiO₂", "series": ["the reactions of one bond (at Zr41–O241, one of the stack's own Zr–O bonds) in a stack of orthorhombic Hf₀.₅Zr₀.₅O₂(100) on amorphous SiO₂, by the reagent", "the step X–Y + H₂ → X–H + H–Y (X and Y are the bond's own atoms), at the bonds of one interface in a stack of orthorhombic Hf₀.₅Zr₀.₅O₂(100) on amorphous SiO₂, at interface 1, orthorhombic Hf₀.₅Zr₀.₅O₂(100) under amorphous SiO₂"], "model": "The clean cell has 261 atoms and is 11.3 × 11.3 Å in the plane. It repeats 13 Å of orthorhombic Hf₀.₅Zr₀.₅O₂ and 13 Å of amorphous SiO₂, with no vacuum. The periodic stack has 13 Å of orthorhombic Hf₀.₅Zr₀.₅O₂(100), at its own lattice, and 13 Å of amorphous SiO₂, with two abrupt interfaces and no hydrogen. The crystal's longest axis is normal to the interfaces, so it is polarised along them, and not across them. The glass was melted and quenched between the crystal's faces, with springs to keep the crystal whole, on the learned potential NEP89, and then annealed on the learned potential PET-MAD, while a restraint kept the layers from polarising along the normal. This one was chosen from 8 that r²SCAN relaxed, by their energies, gaps, built-in fields and odd coordinations. It was made with Hf, of which Zr then replaced half, in an ordered pattern. r²SCAN aged it by keeping whichever of 252 local disturbances lowered it, and relaxed its atoms and its period. It is one model of many possible local structures.", "method": "Plane-wave PAW DFT in our DFT code, with waves that fade out about a cutoff of 510 eV and end at 561, the one k-point (¼, ¼, ¼) and 0.01 eV of Gaussian smearing. A model of springs sketched routes for this step, with its possible partners and the sides from which they meet. PET-MAD and another learned potential followed those, and proposed 2 routes. The meta-GGA r²SCAN took a single point at each one's top, and relaxed the ends of each, with all atoms free in a fixed lattice. It ran a climbing-image nudged elastic band of five inner images on 1 of them. The screened hybrid HSE06 then relaxed that route's ends and band again. The values in the double range-separated hybrid HISS are single points on HSE06's structures. The values in r²SCAN+rVV10 and the GGA RPBE are single points on r²SCAN's structures. The periodic images of each stage's fitted dipole are removed by this study's own model of layered dielectrics. Every functional's start, top and end were solved with a search for lower electronic states. This is one step at one site of one model, and another mechanism can be lower. The energies have no vibrations, tunnelling or temperature.", "known_errors": "Against 10 measured activation energies of H₂'s reaction with dangling bonds and of the H's loss, with zero-point terms, HSE06 was 0.35 eV off on average (16% of their size). That missed our marks, but beat predicting no change between like cases. The others' mean misses were: HISS 0.36 eV (17%), r²SCAN 0.39 eV (18%). At the Si and Ge of a channel, its barriers counted from H₂ in the gas were on average 0.33 eV too low (21%), and its energies to free an H atom 0.48 eV too high (18%). Some of the measured barriers count from H₂ dissolved in the oxide, which could move that first error by 0.1 eV (6%) either way. Those are all in Si, SiGe, SiC or SiO₂, and no other material's, passivant's or step's energy was checked. In 162 cases drawn at random, a wider search from another seed found a top over 0.1 eV lower in r²SCAN for 11, by up to 1.05 eV (65% of its barrier). In 124 cases, VASP's r²SCAN barrier on the same structures differed by 0.01 eV on average (0.9%).", "conventions": "The reaction energy is the end's less the start's. Each is this route's own local minimum, with the reactants or the products side by side, and their lowest form can lie well under it. Atoms keep their numbers in the clean stack, but for added ones and the site's own H, which follow those, and z runs across the layers. Each near atom is given in one periodic image, so a bond may cross the cell's edge. An IAO charge is an atom's charge in our DFT code's intrinsic atomic orbitals.", "bonds_in_HSE06": {"broken": ["Zr41–O241", "H262–H263"], "formed": ["Zr41–H262", "Hf48–H262", "O241–H263"]}, "barrier_eV": {"HSE06": 1.54, "HISS": 1.57, "r²SCAN": 1.62, "r²SCAN+rVV10": 1.63, "RPBE": 1.7}, "reverse_barrier_eV": {"HSE06": 0.87, "HISS": 0.94, "r²SCAN": 0.81, "r²SCAN+rVV10": 0.78, "RPBE": 0.77}, "reaction_energy_eV": {"HSE06": 0.67, "HISS": 0.64, "r²SCAN": 0.81, "r²SCAN+rVV10": 0.85, "RPBE": 0.93}, "eV over the neutral site alone and H₂ in the gas": {"start": {"HSE06": 0.19, "HISS": 0.15, "r²SCAN": 0.11, "r²SCAN+rVV10": -0.01, "RPBE": 0.45}, "top": {"HSE06": 1.73, "HISS": 1.73, "r²SCAN": 1.73, "r²SCAN+rVV10": 1.62, "RPBE": 2.14}, "end": {"HSE06": 0.87, "HISS": 0.79, "r²SCAN": 0.92, "r²SCAN+rVV10": 0.84, "RPBE": 1.37}}, "agreement_of_the_functionals": {"spread_of_the_barrier": "0.16 eV, or 10% of HSE06's barrier", "all_give_the_reaction_energy_one_sign": true}, "paths": {"HSE06": {"distance_along_it_angstrom": [0.0, 0.71, 1.34, 2.9, 4.37, 6.07, 7.59], "uncorrected_energy_eV": [0.0, 0.02, 0.04, 0.56, 1.54, 0.92, 0.68], "lengths_angstrom": {"Zr41–O241": [2.39, 2.39, 2.4, 2.74, 3.25, 3.62, 3.57], "Zr41–H262": [3.8, 4.18, 3.87, 2.7, 2.0, 1.96, 1.95], "Hf48–H262": [3.8, 4.07, 4.05, 3.6, 2.94, 1.93, 1.92], "O241–H263": [2.89, 2.35, 2.24, 1.89, 1.04, 0.96, 0.97], "H262–H263": [0.74, 0.74, 0.74, 0.74, 1.23, 2.23, 2.99]}}, "r²SCAN": {"distance_along_it_angstrom": [0.0, 0.28, 1.29, 2.59, 4.1, 5.69, 7.25], "uncorrected_energy_eV": [0.0, 0.01, 0.08, 0.61, 1.62, 1.06, 0.82], "lengths_angstrom": {"Zr41–O241": [2.39, 2.39, 2.44, 2.78, 3.3, 3.62, 3.57], "Zr41–H262": [3.63, 3.73, 3.65, 2.73, 2.01, 1.96, 1.96], "Hf48–H262": [3.81, 3.97, 3.88, 3.56, 2.77, 1.93, 1.92], "O241–H263": [2.92, 2.73, 2.16, 1.86, 1.06, 0.96, 0.97], "H262–H263": [0.74, 0.74, 0.74, 0.74, 1.19, 2.23, 3.0]}}}, "hydrogen's_vibrations_in_r²SCAN": {"moving_atoms_with_all_others_held": ["H262", "H263"], "harmonic_modes_per_cm": {"start": [200, 218, 329, 436, 496, 4401], "top": [461, 741, 1070, 1394, 1480, 2155], "end": [514, 890, 1032, 1193, 1673, 3500], "H₂ in the gas": [4437]}, "note": "The top's unstable mode needs atoms that are held here, so it isn't among these, and the top's zero-point term keeps a mode too many.", "zero_point_energy_to_add_eV": {"barrier": {"H": 0.076, "D": 0.054}, "top_over_H₂_in_the_gas": {"H": 0.18, "D": 0.13}, "reverse_barrier": {"H": -0.093, "D": -0.066}, "reaction_energy": {"H": 0.169, "D": 0.119}}}, "rates": {"about": "Estimates as (kT/h) exp(−barrier/kT), with any zero-point term above, and with no entropy or tunnelling. They are for atoms that already lie as at that end, so the supply of a reactant isn't in them. A barrier under 0.15 eV has none, nor has a path with no top between its ends, or an end that is held or that lies over a dip. The isotope ratio is from the harmonic partition functions of the modes above. An error of 0.1 eV is a factor of 18 at 125 °C, and of 6 at 400 °C.", "forward at 125 °C": {"log10_per_second": {"HSE06": -7.5, "HISS": -7.9, "r²SCAN": -8.5, "r²SCAN+rVV10": -8.7, "RPBE": -9.6}, "spread_in_decades": 2.1, "rate_over_that_with_D_for_every_moving_H": 1.0}, "forward at 400 °C": {"log10_per_second": {"HSE06": 1.0, "HISS": 0.8, "r²SCAN": 0.4, "r²SCAN+rVV10": 0.4, "RPBE": -0.1}, "spread_in_decades": 1.1, "rate_over_that_with_D_for_every_moving_H": 1.2}, "reverse at 125 °C": {"log10_per_second": {"HSE06": 3.1, "HISS": 2.2, "r²SCAN": 3.8, "r²SCAN+rVV10": 4.2, "RPBE": 4.3}, "spread_in_decades": 2.1, "rate_over_that_with_D_for_every_moving_H": 2.1}, "reverse at 400 °C": {"log10_per_second": {"HSE06": 7.3, "HISS": 6.8, "r²SCAN": 7.8, "r²SCAN+rVV10": 8.0, "RPBE": 8.1}, "spread_in_decades": 1.3, "rate_over_that_with_D_for_every_moving_H": 1.5}}, "electrons_in_HSE06": {"gap of orthorhombic Hf₀.₅Zr₀.₅O₂, eV": 5.57, "start": {"iao_charges": {"H262": -0.02, "H263": 0.01, "Zr41": 1.63, "O241": -0.84}}, "top": {"iao_charges": {"H262": -0.34, "H263": 0.33, "Zr41": 1.5, "O241": -0.79}, "localised orbitals over the valence edge of orthorhombic Hf₀.₅Zr₀.₅O₂": [{"eV": 0.69, "spin": "both", "filling": 1.0, "largest_shares": {"H262": 0.41, "O121": 0.14, "O241": 0.11}}]}, "end": {"iao_charges": {"H262": -0.26, "H263": 0.41, "Zr41": 1.54, "O241": -0.79}, "localised orbitals over the valence edge of orthorhombic Hf₀.₅Zr₀.₅O₂": [{"eV": 0.24, "spin": "both", "filling": 1.0, "largest_shares": {"H262": 0.19, "O199": 0.15, "O121": 0.1, "O130": 0.08}}]}}, "ends_in_HSE06": {"start": [{"atom": "H262", "bonds_angstrom": {"H263": 0.742}}, {"atom": "H263", "bonds_angstrom": {"H262": 0.742}}, {"atom": "Zr41", "bonds_angstrom": {"O92": 2.097, "O121": 2.106, "O214": 2.111, "O120": 2.113, "O107": 2.126, "O190": 2.159, "O241": 2.391}}, {"atom": "O241", "bonds_angstrom": {"Si165": 1.666, "Hf48": 2.054, "Zr41": 2.391}, "bond_angles_degrees": [95.9, 100.4, 141.1]}], "end": [{"atom": "H262", "bonds_angstrom": {"Hf48": 1.921, "Zr41": 1.951}, "bond_angles_degrees": [120.4]}, {"atom": "H263", "bonds_angstrom": {"O241": 0.969}}, {"atom": "Zr41", "bonds_angstrom": {"H262": 1.951, "O214": 2.092, "O120": 2.102, "O121": 2.106, "O92": 2.127, "O107": 2.134, "O190": 2.168}}, {"atom": "O241", "bonds_angstrom": {"H263": 0.969, "Si165": 1.653, "Hf48": 2.423}, "bond_angles_degrees": [103.7, 116.3, 128.3]}]}, "near_atoms_in_HSE06_angstrom": {"start": {"H263": [0.57, -1.98, 0.52], "O241": [-0.41, 0.57, -0.4], "H262": [0.82, -1.36, 0.83], "Si165": [-0.04, 1.91, 0.52], "Hf48": [-1.94, -0.22, -1.52], "O190": [0.93, 2.55, -0.63], "Zr41": [1.19, 1.01, -2.12], "O197": [-1.77, -2.01, -0.5], "O213": [0.84, 1.73, 1.86], "O107": [-0.54, 0.43, -3.21], "O214": [3.01, 0.71, -1.08], "O145": [-3.31, 0.15, -0.05], "O121": [1.3, -1.07, -2.47], "O254": [3.24, -0.59, 1.29], "O239": [-1.36, 2.78, 0.99], "O243": [0.56, -3.57, -1.07], "O147": [-1.46, 3.13, -1.47], "O211": [-0.32, -0.22, 3.73], "Si169": [3.74, -0.4, -0.19], "O210": [1.72, -1.7, 3.05], "O118": [-1.66, -1.82, -3.0], "O240": [-2.75, -0.15, 2.92], "Hf46": [2.14, -2.86, -1.94], "O120": [0.57, 2.7, -3.21], "Si162": [3.26, -1.5, 2.62], "Si172": [-1.79, 0.28, 4.14], "O92": [2.47, 1.08, -3.78], "Si154": [-4.68, 0.24, 0.76], "Si166": [-3.73, -1.45, 2.75]}, "top, those over 0.1 Å from the start": {"H263": [0.0, 0.0, 0.0], "O241": [-0.82, 0.58, 0.25], "H262": [0.86, -0.42, -0.78], "Si165": [-0.16, 2.04, 0.72], "O190": [0.76, 2.39, -0.59], "Zr41": [1.32, 0.95, -2.17], "O213": [0.79, 1.9, 2.0], "O107": [-0.5, 0.4, -3.08], "O145": [-3.41, 0.1, -0.11], "O121": [1.62, -1.05, -2.86], "O239": [-1.41, 3.02, 1.12], "O243": [0.54, -3.33, -1.05], "O92": [2.56, 1.14, -3.84]}, "end, those over 0.1 Å from the start": {"H263": [-1.76, 0.54, 1.2], "O241": [-1.04, 0.71, 0.58], "H262": [0.02, -0.15, -1.1], "Si165": [-0.17, 2.09, 0.81], "O190": [0.68, 2.29, -0.56], "O213": [0.82, 1.98, 2.06], "O107": [-0.51, 0.41, -3.3], "O121": [1.51, -1.07, -2.71], "O239": [-1.33, 3.21, 1.18], "O243": [0.55, -3.33, -1.03], "O147": [-1.5, 3.18, -1.36]}}, "run_times": ["r²SCAN relaxation in our DFT code (261 atoms): 148 s on 16 vCPUs (AMD EPYC).", "r²SCAN single point with a search for lower states in our DFT code, 4 runs (261 to 263 atoms): 239 to 823 s each on 16 vCPUs (AMD EPYC, AMD EPYC 9755, Intel Xeon).", "sketches of the reaction's routes from a model of springs: 5 s on 2 vCPUs (AMD EPYC).", "searches for saddles and their ends with a learned potential, and not DFT (263 atoms): 104 s on one shared H100.", "r²SCAN single point in our DFT code, 2 runs (263 atoms): 95 to 98 s each on 16 vCPUs (AMD EPYC 9755, Intel Xeon).", "r²SCAN relaxation of a reaction's end in our DFT code, 3 runs (263 atoms): 208 to 340 s each on 16 vCPUs (AMD EPYC, AMD EPYC 9755).", "search of the reaction's routes with the learned potential PET-MAD (263 atoms): 649 s on 16 vCPUs (Intel Xeon).", "r²SCAN relaxation of a reaction's end in our DFT code (263 atoms): 18 s on one H100.", "r²SCAN elastic band in our DFT code (263 atoms): 5,400 s on 16 vCPUs (Intel Xeon).", "HSE06 relaxation in our DFT code (261 atoms): 552 s on 16 vCPUs (AMD EPYC).", "HSE06 single point with a search for lower states in our DFT code (261 atoms): 51 s on one H200.", "HSE06 relaxation of a reaction's end in our DFT code, 2 runs (263 atoms): 793 to 1,055 s each on 16 vCPUs (Intel Xeon 6975P-C).", "HSE06 elastic band in our DFT code (263 atoms): 5,191 s on 32 vCPUs (AMD EPYC).", "HSE06 single point with a search for lower states in our DFT code, 3 runs (263 atoms): 1,277 to 1,549 s each on 32 vCPUs (AMD EPYC).", "HISS single point with a search for lower states in our DFT code, 3 runs (263 atoms): 1,329 to 2,714 s each on 32 vCPUs (AMD EPYC, Intel Xeon).", "HISS single point with a search for lower states in our DFT code (261 atoms): 76 s on one H100.", "RPBE single point with a search for lower states in our DFT code, 4 runs (261 to 263 atoms): 141 to 196 s each on 16 vCPUs (AMD EPYC, Intel Xeon, Intel Xeon 6975P-C).", "r²SCAN+rVV10 single point with a search for lower states in our DFT code, 4 runs (261 to 263 atoms): 203 to 435 s each on 16 vCPUs (AMD EPYC, Intel Xeon, Intel Xeon Platinum 8488C).", "r²SCAN displacements of hydrogen in our DFT code, 3 runs (263 atoms): 575 to 767 s each on 16 vCPUs (AMD EPYC 9755, Intel Xeon 6975P-C)."]}